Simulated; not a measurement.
{"formula": "SmPdHg", "space_group": "P-62m", "property": "optical response and colour of a metal", "method": {"name": "r²SCAN", "program": "our DFT code", "known_error": "In our tests on 21 metals, its reflectance near 633 nm missed the measured one by 4 percentage points in the median, but by 19 to 28 in copper, TiN and AuAl₂, and in an earlier test by 38 in VN."}, "notes": ["The spectrum is that of independent particles, without local fields or spin–orbit coupling. The free electrons' damping isn't calculated, but taken as 0.1 eV. The transitions between bands are smeared by 0.1 eV, and their lifetimes, which would smooth peaks and dips, are left out.", "A reflectance is a flat surface's at normal incidence, and the colour is that of its mirror reflection in daylight. They and ε are means over polarisations. The film is free-standing and has that mean ε, and the sunlight is AM1.5G. The sphere is far smaller than the wavelength, and a value for a range is a mean over photon energy. The dip is the lowest clear local minimum from 390 to 750 nm, and its place is only rough.", "The 4f electrons of Sm are held in the core, so every transition from or to them is missing.", "The lowest plasmon is taken as the first energy at which ε₁ rises through zero with an ε₂ under 2, or under 5 if that zero is sharp. The strongest peak of energy loss can lie far higher. Over 8 eV ε₁ often grazes zero, so the plasmon can be many eV wide, and another zero could have counted. Its energy hasn't been tested against measurement.", "The remaining notes are on the crystal's structure and ground state.", "Sm is calculated as trivalent, with its 4f electrons held in the core, so their moment and levels are left out. Its PAW file is pslibrary's, regenerated with an added f projector that was set by agreement with VASP.", "The ground state's values with spin–orbit coupling are our DFT code's without it, plus the changes that VASP finds in r²SCAN, since our DFT code can't add it with our PAW files that hold 4f electrons in the core."], "values": {"unscreened_plasma_energy_of_free_electrons_eV": 3.5, "least_unscreened_plasma_energy_over_polarisations_eV": 3.03, "polarisation_of_plasmon_and_onset": "along c", "lowest_plasmon_eV": 10.5, "interband_onset_eV": null, "reflectance_percent": {"450 nm": 44, "550 nm": 48, "633 nm": 51, "650 nm": 51}, "permittivity_at_633_nm": {"ε1": -1.7, "ε2": 15}, "dip_in_reflectance": {"wavelength_nm": 460, "reflectance_percent": 44}, "interband_ε2": {"0.5 eV": 83, "0.75 eV": 60, "1 eV": 33, "1.25 eV": 23, "1.5 eV": 15, "2 eV": 15, "3 eV": 13, "5 eV": 5.7}, "plasmonic_quality_−ε1/ε2_at_633_nm": 0.11, "colour_CIELAB": {"L*": 75, "a*": 1, "b*": 4, "C*": 4}, "sunlight_absorbed_by_an_opaque_piece_percent": 41, "daylight_through_a_10_nm_film_percent": 32, "width_of_hyperbolic_range_eV": 0.0, "absorption_of_a_small_sphere_in_water_um2_per_um3": {"400 to 700 nm": 19, "700 to 1350 nm": 6.8}, "mean_interband_ε2_from_800_to_2500_nm": 40}, "structure": {"cell": {"a": 7.736, "c": 3.842}, "sites": [["Sm", "3f", 0.3972, 0, 0], ["Pd", "1a", 0, 0, 0], ["Pd", "2d", "1/3", "2/3", 0.5], ["Hg", "3g", 0.7325, 0, 0.5]], "relaxed_in": "r²SCAN", "starting_structure": "a measured one from the Crystallography Open Database"}, "ground_state": {"method": "r²SCAN", "program": "our DFT code", "energy_above_hull_meV_per_atom": 0, "magnetic_order_without_4f_moments": "none"}, "notes_on_the_results": {"notes": ["The free electrons' plasma energy is 3.50 eV (3.0 across c and 4.3 along c). The plasmon is given for light polarised along c, where the crystal conducts best. That polarisation's ε₁ first rises through zero at 2.19 eV, but with an ε₂ of 9.5 that is too damped to count as a plasmon. The lowest zero that is sharp, or has little loss, is the plasmon at 10.50 eV.", "For light polarised along c, the ε₂ of the transitions between bands is already over 1 at 0.3 eV, the lowest energy that is looked at, so no onset is given. A clear window, in which it stays under 1 just above the plasmon, is looked for only where the plasmon lies under 5 eV.", "At 633 nm, depending on the polarisation, it reflects 53% across c and 49% along c, a contrast of 4 points.", "The absorption of a small sphere of it in water has no strong, clear peak between 0.5 and 5 eV, but rises to 91 μm² per μm³ by 5 eV. The sphere's plasmon needs ε₁ near −3.5 and a small ε₂.", "From 7.18 eV to 7.72 eV, ε₁ is negative for one polarisation and positive for another, and that is the widest of several such stretches. But to count as hyperbolic it has to be larger in size than ε₂ in both, and no such range is 0.05 eV wide. Within that stretch it comes nearest at 7.32 eV, where ε is −1.1 + 3.9i across c and 0.26 + 3.3i along c."]}, "run_times": {"this_property": ["Our DFT code, r²SCAN single point with independent-particle optics (9 atoms, 396 k-points, 87 empty bands): 72 min on 4 vCPUs (AMD EPYC)."]}}